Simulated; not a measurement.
{"formula": "SrIrSi2", "space_group": "Cmcm", "property": "surface energy and work function", "of": {"face": "(0 1 0)", "terminations": ["half a plane of Sr, with Ir at 1.30 Å beneath it as cut", "half a plane of Sr, with Si at 1.10 Å beneath it as cut"]}, "method": {"name": "r²SCAN on a slab", "program": "dft", "known_error": "In our r²SCAN tests, work functions were 0.2 eV too low on average and up to 0.7 (37 faces of 16 crystals), and five elements' mean surface energies within 21% of measurement; compounds' are untested."}, "notes": ["The surface stress is rough: in our test on one face of a metal, it went from 0.8 to 1.9 N/m with the mesh and the thickness.", "The cut leaves half of one plane on each side, and a face that ends in a whole plane can have very different values.", "The cut breaks 27.5 Sr–Si (3.19 to 3.40 Å), 11.0 Sr–Ir (3.29 Å) and 5.5 Ir–Si (2.40 Å) bonds per nm², for the two new faces together.", "The slab's two sides differ, so its energy and stress are their means, and any pair of numbers is in the order of the terminations.", "The slab is bare and stoichiometric. A learned potential (PET-OMat) chose its cut and starting positions, from which r²SCAN relaxed it, with its middle held. A reconstruction may have been missed, and no other thickness was tried.", "The values leave out spin–orbit coupling."], "structure": {"cell": {"a": 4.487, "b": 17.264, "c": 4.058}, "sites": [["Sr", "4c", 0, 0.1048, 0.25], ["Ir", "4c", 0, 0.32, 0.25], ["Si", "4c", 0, 0.4592, 0.25], ["Si", "4c", 0, 0.7528, 0.25]], "relaxed_in": "r²SCAN", "starting_structure": "a calculated one from the Alexandria database", "slab": {"atoms": 32, "thickness_A": 17.3, "surface_cell": {"a": 6.05, "b": 6.05, "gamma": 84.3}}}, "values": {"mean_surface_energy_J_per_m2": 1.36, "work_function_eV": [2.3, 2.21], "mean_tensile_surface_stress_averaged_over_directions_N_per_m": 2.0, "outer_atoms_move_out_from_slab_middle_A": [{"Sr": -0.07}, {"Sr": -0.07}]}, "ground_state": {"method": "r²SCAN", "program": "dft", "energy_above_hull_meV_per_atom": 29, "magnetic_order": "none"}, "notes_on_the_results": {"notes": ["Another cut of this face gives 1.43 J/m², as the mean of its two sides.", "The remaining notes are on the crystal's structure and ground state.", "Another structure of this formula, one built by analogy with a form of BaIrSi₂, in space group C222_1, lies 26 meV per atom below the crystal."]}, "run_times": {"this_property": ["The learned potential PET-OMat, first guess at the structure, which DFT may not use (8 atoms): 14 s on 4 vCPUs (Intel Xeon).", "The learned potential PET-OMat, screening and relaxations of candidate slabs, 3 runs (at most 112 atoms): from 23 s (1 face) to 4.9 min (13 faces) on 16 vCPUs (AMD EPYC), summing to 6.0 min.", "r²SCAN relaxation in a fixed cell, 4 runs (cell with vacuum): from 15 s (16 atoms, 81 k-points, 5 steps) to 40 s (24 atoms, 45 k-points, 6 steps) on 16 vCPUs (AMD EPYC), summing to 1.9 min.", "r²SCAN single point, 8 runs: from 21 s (8 atoms, 1,470 k-points) to 90 s (32 atoms, 81 k-points, cell with vacuum) on 16 vCPUs (Intel Xeon), summing to 6.0 min.", "Together these used 3.7 vCPU-hours.", "These runs were for 4 cuts of its faces together."]}}